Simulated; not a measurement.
{"formula": "CsCdF3", "space_group": "Pm-3m", "property": "band gap", "method": {"name": "HSE06, without phonons or spin–orbit coupling, but for the values that name the coupling", "program": "dft", "known_error": "In our tests on ten ionic halides to which it gave 4 to 6 eV, HSE06 was 1.1 to 2.6 eV narrower than the measured band gap."}, "values": {"band_gap_eV": 5.42, "gap_type": "indirect", "valence_top_at": "R", "conduction_bottom_at": "Γ", "least_direct_gap_eV": 6.71, "least_direct_gap_at": "Γ", "band_gap_with_spin_orbit_eV": 5.41}, "structure": {"cell": {"a": 4.476}, "sites": [["Cs", "1a", 0, 0, 0], ["Cd", "1b", 0.5, 0.5, 0.5], ["F", "3c", 0, 0.5, 0.5]], "relaxed_in": "r²SCAN", "starting_structure": "a calculated one from the Materials Project"}, "ground_state": {"method": "r²SCAN", "program": "dft", "energy_above_hull_meV_per_atom": 0, "band_gap_eV": 4.15, "magnetic_order": "none"}, "notes_on_the_results": {"notes": ["The gap with spin–orbit coupling is HSE06's, less the 0.01 eV that the coupling takes from the gap in r²SCAN on this structure."]}, "run_times": {"this_property": ["HSE06 single point with band energies (5 atoms, 54 k-points, bands at 1 k-point): 7 s on 16 vCPUs (AMD EPYC).", "r²SCAN+SOC single point with band energies (5 atoms, 5×5×5 k-mesh, with a search for the band edges over many further k-points): 6 s on 16 vCPUs (AMD EPYC).", "Together these used 3.5 vCPU-minutes.", "Of these, the runs added for a study of the band edges with spin–orbit coupling (methods run: r²SCAN+SOC) used 96 vCPU-seconds.", "A calculation may also rest on runs that weren't added for it."]}}